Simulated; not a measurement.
{"formula": "Pt3B2", "space_group": "R-3c", "property": "orbital make-up of the electronic states", "method": {"name": "r²SCAN, with Löwdin's projections of the states", "program": "our DFT code", "known_error": "In our tests on 61 crystals, our DFT code and VASP agreed within 0.05 eV on a centre and 1 point on a share nine times in ten, but another choice of orbitals often changes a share by 10 to 60% of itself, and typically moves a centre by 0.1 eV, or by 0.3 for an early metal's d and 0.7 for a metal's p."}, "notes": ["Our DFT code projects the states on free atoms' orbitals, made orthogonal by Löwdin's method, and our own script averages over energy, so counts and shares are approximate.", "A shell's centre is the mean energy of the middle 80% of its filled states, over all its element's atoms, and its marks are the means around their 10% and 90% points. Its count includes its share of the bonds, so a formally empty shell has one too.", "Energies are from the Fermi level, and states are counted down to −12 eV, or −17 for B 2p. A shell may have gaps between its marks, so its centre is a mean and needn't be a level. Weight in a distant band can pull a mark far out, and the centre too.", "Densities of states are of both spins, and are converged to about 5%, except beside narrow peaks and in dips. Those at the Fermi level are averaged over about 0.1 eV, so beside a steep edge they take in its tail.", "The rest of the states lies in shells that aren't named, such as most elements' outer s, or in no orbital, as between the atoms. Most metals' empty p shells aren't projected on, so their neighbours' counts and shares take in part of that weight.", "These states are calculated without spin–orbit coupling, which would split Pt 5d."], "structure": {"cell": {"a": 5.91, "c": 12.185}, "sites": [["Pt", "18e", 0.3245, 0, 0.25], ["B", "12c", 0, 0, 0.1509]], "relaxed_in": "r²SCAN", "starting_structure": "a calculated one from the Alexandria database"}, "values": {"filled_shells": {"Pt 5d": {"electrons_per_atom": 8.8, "centre_eV": -4.68, "lower_mark_eV": -7.8, "upper_mark_eV": -2.3}, "B 2p": {"electrons_per_atom": 2.5, "centre_eV": -5.93, "lower_mark_eV": -9.0, "upper_mark_eV": -2.1}}, "states_at_the_fermi_level_per_eV_per_atom": 0.13, "mean_states_per_eV_per_atom_in_ranges_from_the_fermi_level": {"−1.5 to 0 eV": 0.18, "−0.3 to 0 eV": 0.12, "0 to 0.3 eV": 0.14, "0 to 1.5 eV": 0.33}, "shares_at_the_fermi_level_percent": {"Pt 5d": 45, "B 2p": 29, "the rest": 26}, "states_at_the_fermi_level_per_eV_per_atom_of_its_element": {"Pt 5d": 0.097, "B 2p": 0.092}}, "ground_state": {"method": "r²SCAN", "program": "our DFT code", "energy_above_hull_meV_per_atom": 10, "magnetic_order": "none"}, "notes_on_the_results": {"notes": ["Within 1.5 eV of the Fermi level the density of states, per eV and atom and averaged over about 0.1 eV, is highest (0.50) at the upper end of that range. Within 1.5 eV of the Fermi level it is lowest (0.12) at −0.25 eV."]}, "run_times": {"this_property": ["Our DFT code, r²SCAN single point with density of states (10 atoms, 8×8×8 k-mesh, 14×14×14 k-mesh for the density of states): 11 s on 16 vCPUs (AMD EPYC)."]}}